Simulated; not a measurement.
{"formula": "Ba2Ag2Au3", "space_group": "Cmcm", "property": "Bader charges", "method": {"name": "r²SCAN, with Bader's analysis of the density", "program": "our DFT code", "known_error": "In our tests on over 100 crystals, our DFT code's and VASP's mean charges of an element differed by 0.01 e in the median, and by about 0.3 e at most, in perchlorates, where our DFT code's match a calculation with all the electrons."}, "notes": ["Sites are numbered by element in the order of the structure's list, and are given only where an element's atoms differ by 0.05 e or more.", "A Bader charge is not an oxidation state: in a salt it's usually smaller, and in an alloy it also counts how the atoms share the space.", "Our own script averages the atoms' charges, and gives any maximum of the density on a bond between two like atoms of a non-metal or metalloid to those atoms.", "Electrons between the atoms, as in an electride, count as an atom's unless the density has a maximum there.", "The values leave out spin–orbit coupling."], "values": {"mean_charges_e": {"Ba": 1.34, "Ag": -0.16, "Au": -0.78}, "charges_of_unlike_sites_e": {"Ba1": 1.37, "Ba2": 1.31, "Au1": -0.71, "Au2": -0.82}, "mean_basin_volumes_Å3": {"Ba": 26.6, "Ag": 22.4, "Au": 29.4}}, "structure": {"cell": {"a": 4.601, "b": 20.601, "c": 7.864}, "sites": [["Ba", "4c", 0, 0.0618, 0.25], ["Ba", "4c", 0, 0.8407, 0.25], ["Ag", "8f", 0, 0.309, 0.5615], ["Au", "4c", 0, 0.2244, 0.25], ["Au", "8f", 0, 0.4382, 0.0681]], "relaxed_in": "r²SCAN", "starting_structure": "a calculated one from the Alexandria database"}, "ground_state": {"method": "r²SCAN", "program": "our DFT code", "energy_above_hull_meV_per_atom": 30, "magnetic_order": "none"}, "run_times": {"this_property": ["Our DFT code, r²SCAN single point with Bader charges (14 atoms, 240 k-points): 83 s on 16 vCPUs (Intel Xeon)."]}}